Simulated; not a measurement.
{"material": "amorphous Sn₀.₇La₀.₃O₁.₈₅ on 4H-SiC", "family": "amorphous insulators on GaN and silicon carbide", "design": {"channel": "4H-SiC", "host": "Sn", "guest": "La", "share": 0.3, "nitrogen": 0}, "what": "one periodic stack of amorphous Sn₀.₇La₀.₃O₁.₈₅ and 4H-SiC(0001), with two interfaces", "formula": "La10Sn24C120H24O75Si120", "method": "Quenched from the melt with the learned potential PET-MAD, and partly relaxed in r²SCAN with the channel's inner planes held. The barriers use this stack's line-up, HSE06 edges for the channel, and dielectric-dependent PBE0 edges for the vibrating glass. The channel is two mirrored halves, whose backs are capped with hydrogen and face each other across a gap.", "check_against_measurements": {"summary": "Barriers for holes were compared with 18 photoemission values from three groups, mostly of simple oxides on GaN. A change of insulator within one group's values was 0.63 eV off, against 1.03 eV for predicting no change, but among the metal oxides alone it was hardly better than predicting no change. Barriers for electrons failed the same check (1.6 eV off, no better than no change), and oxynitrides, the interface's own dipole and the other properties are unchecked.", "properties": {"barrier for holes": {"bar": "missed, with an error in a change of 0.63 eV, where 0.5 was allowed and predicting no change gives 1.03", "least_change_taken_as_resolved": "0.65 eV"}}, "failed": {"barrier for electrons": "an error in a change of 1.63 eV, against a bar of 0.50 and 1.60 for predicting no change"}}, "known_limit": "Against 12 measured cases on GaN and SiC, ten of this method's conduction edges were within about 0.8 eV, as often high as low. MgO's was about 3 eV too low, and that of an oxide of Al and Ti 1.5 eV too high. So a change in the barrier for electrons between insulators was no better than predicting none.", "caveats": ["By our own rule, a cell is partly crystallised if its cations' strongest Bragg peak is over half a perfect crystal's. Glassy ones have 0.15 to 0.4 of it, and some lie between.", "The hybrid's gaps of these glasses can miss those of real films by about 2 eV either way. Silica's is 9.9 eV against a measured 8.9 (Afanas'ev and Stesmans, 2000), and MgO's barriers on GaN are 2.3 eV for holes and 0.1 for electrons, against a measured 1.2 and 2.8 (Supardan and colleagues, 2019)."], "quench_ps": 14.1, "partly_crystallised": false, "strongest_bragg_peak_of_the_cations": 0.265, "barriers_ev": {"electrons": -1.864, "holes": 2.574}, "r2scan_gap_at_one_k_point_ev": 1.029, "largest_force_left_ev_angstrom": 0.369, "structure_from_learned_potential": {"lattice_angstrom": [[9.228, 5.328, 0.0], [-9.228, 5.328, 0.0], [0.0, 0.0, 44.872]], "sites_fractional": [["Si", 0.0004, 0.5026, 0.6118], ["Si", 0.1696, 0.8345, 0.6111], ["Si", 0.0014, 0.0014, 0.6105], ["Si", 0.1726, 0.3407, 0.6129], ["Si", 0.3382, 0.6694, 0.6111], ["Si", 0.334, 0.168, 0.6133], ["Si", 0.5036, 0.5022, 0.6103], ["Si", 0.6686, 0.8362, 0.6107], ["Si", 0.5022, 0.0007, 0.611], ["Si", 0.6681, 0.3349, 0.6113], ["Si", 0.8337, 0.6671, 0.6101], ["Si", 0.8345, 0.1699, 0.6107], ["C", 0.1696, 0.6682, 0.5971], ["C", 0.3356, 0.0026, 0.5976], ["C", 0.1687, 0.1701, 0.5982], ["C", 0.3362, 0.5024, 0.5965], ["C", 0.5023, 0.8357, 0.5963], ["C", 0.5002, 0.3328, 0.5973], ["C", 0.6686, 0.6697, 0.5962], ["C", 0.836, 0.0035, 0.5967], ["C", 0.6682, 0.1681, 0.5967], ["C", 0.8335, 0.5005, 0.5964], ["C", 0.0027, 0.8355, 0.5966], ["C", 0.0028, 0.3352, 0.5976], ["Si", 0.1671, 0.6669, 0.5552], ["Si", 0.3337, 0.0007, 0.5553], ["Si", 0.1673, 0.1677, 0.5555], ["Si", 0.3334, 0.5002, 0.5549], ["Si", 0.5001, 0.8335, 0.5547], ["Si", 0.4997, 0.3327, 0.5552], ["Si", 0.6667, 0.6671, 0.5547], ["Si", 0.8338, 0.0007, 0.5547], ["Si", 0.6669, 0.1669, 0.5548], ["Si", 0.8332, 0.4998, 0.5549], ["Si", 0.0006, 0.8337, 0.5548], ["Si", 0.0007, 0.3336, 0.5553], ["C", 0.1667, 0.5, 0.5407], ["C", 0.3333, 0.8333, 0.5407], ["C", 0.1667, 1.0, 0.5407], ["C", 0.3333, 0.3333, 0.5407], ["C", 0.5, 0.6667, 0.5407], ["C", 0.5, 0.1667, 0.5407], ["C", 0.6667, 0.5, 0.5407], ["C", 0.8333, 0.8333, 0.5407], ["C", 0.6667, 1.0, 0.5407], ["C", 0.8333, 0.3333, 0.5407], ["C", 0.0, 0.6667, 0.5407], ["C", 0.0, 0.1667, 0.5407], ["Si", 0.1667, 0.5, 0.4985], ["Si", 0.3333, 0.8333, 0.4985], ["Si", 0.1667, 1.0, 0.4985], ["Si", 0.3333, 0.3333, 0.4985], ["Si", 0.5, 0.6667, 0.4985], ["Si", 0.5, 0.1667, 0.4985], ["Si", 0.6667, 0.5, 0.4985], ["Si", 0.8333, 0.8333, 0.4985], ["Si", 0.6667, 1.0, 0.4985], ["Si", 0.8333, 0.3333, 0.4985], ["Si", 0.0, 0.6667, 0.4985], ["Si", 0.0, 0.1667, 0.4985], ["C", 0.1667, 0.6667, 0.4844], ["C", 0.3333, 0.0, 0.4844], ["C", 0.1667, 0.1667, 0.4844], ["C", 0.3333, 0.5, 0.4844], ["C", 0.5, 0.8333, 0.4844], ["C", 0.5, 0.3333, 0.4844], ["C", 0.6667, 0.6667, 0.4844], ["C", 0.8333, 0.0, 0.4844], ["C", 0.6667, 0.1667, 0.4844], ["C", 0.8333, 0.5, 0.4844], ["C", 0.0, 0.8333, 0.4844], ["C", 0.0, 0.3333, 0.4844], ["Si", 0.1667, 0.6667, 0.4424], ["Si", 0.3333, 0.0, 0.4424], ["Si", 0.1667, 0.1667, 0.4424], ["Si", 0.3333, 0.5, 0.4424], ["Si", 0.5, 0.8333, 0.4424], ["Si", 0.5, 0.3333, 0.4424], ["Si", 0.6667, 0.6667, 0.4424], ["Si", 0.8333, 0.0, 0.4424], ["Si", 0.6667, 0.1667, 0.4424], ["Si", 0.8333, 0.5, 0.4424], ["Si", 0.0, 0.8333, 0.4424], ["Si", 0.0, 0.3333, 0.4424], ["C", 1.0, 0.5, 0.4285], ["C", 0.1667, 0.8333, 0.4285], ["C", 0.0, 0.0, 0.4285], ["C", 0.1667, 0.3333, 0.4285], ["C", 0.3333, 0.6667, 0.4285], ["C", 0.3333, 0.1667, 0.4285], ["C", 0.5, 0.5, 0.4285], ["C", 0.6667, 0.8333, 0.4285], ["C", 0.5, 1.0, 0.4285], ["C", 0.6667, 0.3333, 0.4285], ["C", 0.8333, 0.6667, 0.4285], ["C", 0.8333, 0.1667, 0.4285], ["Si", 1.0, 0.5, 0.3863], ["Si", 0.1667, 0.8333, 0.3863], ["Si", 0.0, 0.0, 0.3863], ["Si", 0.1667, 0.3333, 0.3863], ["Si", 0.3333, 0.6667, 0.3863], ["Si", 0.3333, 0.1667, 0.3863], ["Si", 0.5, 0.5, 0.3863], ["Si", 0.6667, 0.8333, 0.3863], ["Si", 0.5, 1.0, 0.3863], ["Si", 0.6667, 0.3333, 0.3863], ["Si", 0.8333, 0.6667, 0.3863], ["Si", 0.8333, 0.1667, 0.3863], ["C", 0.1667, 0.6667, 0.3722], ["C", 0.3333, 0.0, 0.3722], ["C", 0.1667, 0.1667, 0.3722], ["C", 0.3333, 0.5, 0.3722], ["C", 0.5, 0.8333, 0.3722], ["C", 0.5, 0.3333, 0.3722], ["C", 0.6667, 0.6667, 0.3722], ["C", 0.8333, 0.0, 0.3722], ["C", 0.6667, 0.1667, 0.3722], ["C", 0.8333, 0.5, 0.3722], ["C", 0.0, 0.8333, 0.3722], ["C", 0.0, 0.3333, 0.3722], ["H", 0.1667, 0.6667, 0.3484], ["H", 0.3333, 0.0, 0.3484], ["H", 0.1667, 0.1667, 0.3484], ["H", 0.3333, 0.5, 0.3484], ["H", 0.5, 0.8333, 0.3484], ["H", 0.5, 0.3333, 0.3484], ["H", 0.6667, 0.6667, 0.3484], ["H", 0.8333, 0.0, 0.3484], ["H", 0.6667, 0.1667, 0.3484], ["H", 0.8333, 0.5, 0.3484], ["H", 0.0, 0.8333, 0.3484], ["H", 0.0, 0.3333, 0.3484], ["Si", 0.9988, 0.5062, 0.9981], ["Si", 0.1683, 0.838, 0.9999], ["Si", 0.9941, 0.0014, 0.9999], ["Si", 0.1681, 0.3428, 0.9991], ["Si", 0.3344, 0.672, 0.9996], ["Si", 0.3295, 0.1672, 0.999], ["Si", 0.4982, 0.4993, 0.9982], ["Si", 0.6635, 0.8352, 0.0007], ["Si", 0.5023, 0.0026, 0.9994], ["Si", 0.6633, 0.3316, 0.9985], ["Si", 0.8309, 0.6699, 0.0004], ["Si", 0.8347, 0.1702, 0.9999], ["C", 0.1651, 0.6697, 0.0138], ["C", 0.3333, 0.0024, 0.014], ["C", 0.163, 0.1697, 0.0133], ["C", 0.3357, 0.5046, 0.0139], ["C", 0.4992, 0.8359, 0.0149], ["C", 0.498, 0.3332, 0.0135], ["C", 0.6647, 0.667, 0.014], ["C", 0.8309, 0.0017, 0.0149], ["C", 0.6676, 0.1695, 0.0143], ["C", 0.8309, 0.502, 0.0131], ["C", 0.9994, 0.8359, 0.0139], ["C", 0.0007, 0.3406, 0.0136], ["Si", 0.1662, 0.6669, 0.0556], ["Si", 0.3335, 0.0004, 0.0557], ["Si", 0.166, 0.1674, 0.0554], ["Si", 0.334, 0.5007, 0.0555], ["Si", 0.4998, 0.8338, 0.0561], ["Si", 0.4996, 0.3332, 0.0554], ["Si", 0.6659, 0.6661, 0.0558], ["Si", 0.833, 0.0004, 0.0562], ["Si", 0.6667, 0.1672, 0.0557], ["Si", 0.8328, 0.4999, 0.0554], ["Si", 0.0, 0.8338, 0.0559], ["Si", 0.0003, 0.3352, 0.0555], ["C", 0.1667, 0.5, 0.07], ["C", 0.3333, 0.8333, 0.07], ["C", 0.1667, 1.0, 0.07], ["C", 0.3333, 0.3333, 0.07], ["C", 0.5, 0.6667, 0.07], ["C", 0.5, 0.1667, 0.07], ["C", 0.6667, 0.5, 0.07], ["C", 0.8333, 0.8333, 0.07], ["C", 0.6667, 1.0, 0.07], ["C", 0.8333, 0.3333, 0.07], ["C", 0.0, 0.6667, 0.07], ["C", 0.0, 0.1667, 0.07], ["Si", 0.1667, 0.5, 0.1122], ["Si", 0.3333, 0.8333, 0.1122], ["Si", 0.1667, 1.0, 0.1122], ["Si", 0.3333, 0.3333, 0.1122], ["Si", 0.5, 0.6667, 0.1122], ["Si", 0.5, 0.1667, 0.1122], ["Si", 0.6667, 0.5, 0.1122], ["Si", 0.8333, 0.8333, 0.1122], ["Si", 0.6667, 1.0, 0.1122], ["Si", 0.8333, 0.3333, 0.1122], ["Si", 0.0, 0.6667, 0.1122], ["Si", 0.0, 0.1667, 0.1122], ["C", 0.1667, 0.6667, 0.1263], ["C", 0.3333, 0.0, 0.1263], ["C", 0.1667, 0.1667, 0.1263], ["C", 0.3333, 0.5, 0.1263], ["C", 0.5, 0.8333, 0.1263], ["C", 0.5, 0.3333, 0.1263], ["C", 0.6667, 0.6667, 0.1263], ["C", 0.8333, 0.0, 0.1263], ["C", 0.6667, 0.1667, 0.1263], ["C", 0.8333, 0.5, 0.1263], ["C", 0.0, 0.8333, 0.1263], ["C", 0.0, 0.3333, 0.1263], ["Si", 0.1667, 0.6667, 0.1683], ["Si", 0.3333, 0.0, 0.1683], ["Si", 0.1667, 0.1667, 0.1683], ["Si", 0.3333, 0.5, 0.1683], ["Si", 0.5, 0.8333, 0.1683], ["Si", 0.5, 0.3333, 0.1683], ["Si", 0.6667, 0.6667, 0.1683], ["Si", 0.8333, 0.0, 0.1683], ["Si", 0.6667, 0.1667, 0.1683], ["Si", 0.8333, 0.5, 0.1683], ["Si", 0.0, 0.8333, 0.1683], ["Si", 0.0, 0.3333, 0.1683], ["C", 1.0, 0.5, 0.1822], ["C", 0.1667, 0.8333, 0.1822], ["C", 0.0, 0.0, 0.1822], ["C", 0.1667, 0.3333, 0.1822], ["C", 0.3333, 0.6667, 0.1822], ["C", 0.3333, 0.1667, 0.1822], ["C", 0.5, 0.5, 0.1822], ["C", 0.6667, 0.8333, 0.1822], ["C", 0.5, 1.0, 0.1822], ["C", 0.6667, 0.3333, 0.1822], ["C", 0.8333, 0.6667, 0.1822], ["C", 0.8333, 0.1667, 0.1822], ["Si", 1.0, 0.5, 0.2244], ["Si", 0.1667, 0.8333, 0.2244], ["Si", 0.0, 0.0, 0.2244], ["Si", 0.1667, 0.3333, 0.2244], ["Si", 0.3333, 0.6667, 0.2244], ["Si", 0.3333, 0.1667, 0.2244], ["Si", 0.5, 0.5, 0.2244], ["Si", 0.6667, 0.8333, 0.2244], ["Si", 0.5, 1.0, 0.2244], ["Si", 0.6667, 0.3333, 0.2244], ["Si", 0.8333, 0.6667, 0.2244], ["Si", 0.8333, 0.1667, 0.2244], ["C", 0.1667, 0.6667, 0.2385], ["C", 0.3333, 0.0, 0.2385], ["C", 0.1667, 0.1667, 0.2385], ["C", 0.3333, 0.5, 0.2385], ["C", 0.5, 0.8333, 0.2385], ["C", 0.5, 0.3333, 0.2385], ["C", 0.6667, 0.6667, 0.2385], ["C", 0.8333, 0.0, 0.2385], ["C", 0.6667, 0.1667, 0.2385], ["C", 0.8333, 0.5, 0.2385], ["C", 0.0, 0.8333, 0.2385], ["C", 0.0, 0.3333, 0.2385], ["H", 0.1667, 0.6667, 0.2623], ["H", 0.3333, 0.0, 0.2623], ["H", 0.1667, 0.1667, 0.2623], ["H", 0.3333, 0.5, 0.2623], ["H", 0.5, 0.8333, 0.2623], ["H", 0.5, 0.3333, 0.2623], ["H", 0.6667, 0.6667, 0.2623], ["H", 0.8333, 0.0, 0.2623], ["H", 0.6667, 0.1667, 0.2623], ["H", 0.8333, 0.5, 0.2623], ["H", 0.0, 0.8333, 0.2623], ["H", 0.0, 0.3333, 0.2623], ["O", 0.566, 0.5927, 0.7601], ["Sn", 0.3349, 0.5916, 0.8343], ["Sn", 0.5926, 0.4365, 0.9288], ["Sn", 0.6354, 0.6567, 0.8681], ["La", 0.3973, 0.8243, 0.6947], ["La", 0.1656, 0.1959, 0.7836], ["O", 0.9755, 0.8597, 0.9136], ["La", 0.3825, 0.2364, 0.8551], ["O", 0.1669, 0.8426, 0.9631], ["O", 0.4699, 0.1063, 0.7005], ["O", 0.1527, 0.5458, 0.8579], ["Sn", 0.7036, 0.7275, 0.7267], ["O", 0.0028, 0.2813, 0.8147], ["O", 0.0777, 0.3536, 0.9056], ["O", 0.9933, 0.5042, 0.7418], ["O", 0.8255, 0.1651, 0.6484], ["O", 0.0698, 0.9576, 0.7644], ["O", 0.3909, 0.2806, 0.9067], ["O", 0.7837, 0.301, 0.7067], ["O", 0.175, 0.3598, 0.9634], ["Sn", 0.3873, 0.531, 0.6738], ["O", 0.4965, 0.4913, 0.9622], ["O", 0.9997, 0.2593, 0.7579], ["O", 0.6401, 0.368, 0.7562], ["O", 0.6647, 0.0132, 0.6996], ["O", 0.2694, 0.818, 0.7393], ["O", 0.3546, 0.675, 0.6472], ["O", 0.7923, 0.0186, 0.9116], ["O", 0.2369, 0.5683, 0.7914], ["O", 0.326, 0.1648, 0.6495], ["La", 0.0386, 0.4022, 0.6871], ["O", 0.4476, 0.6506, 0.8751], ["O", 0.8547, 0.6791, 0.7485], ["La", 0.3851, 0.0312, 0.9267], ["O", 0.6614, 0.3261, 0.9623], ["O", 0.997, 0.5004, 0.6472], ["La", 0.6813, 0.5107, 0.8031], ["O", 0.6598, 0.6747, 0.9128], ["O", 0.5113, 0.5036, 0.6462], ["O", 0.3331, 0.6805, 0.9642], ["O", 0.0946, 0.034, 0.825], ["O", 0.8394, 0.2308, 0.8629], ["O", 0.606, 0.4713, 0.8539], ["Sn", 0.312, 0.1482, 0.6937], ["Sn", 0.1902, 0.7612, 0.8668], ["Sn", 0.5035, 0.1743, 0.7787], ["O", 0.9948, 0.5239, 0.9614], ["O", 0.3557, 0.8233, 0.8966], ["Sn", 0.0177, 0.8464, 0.8032], ["O", 0.7023, 0.9987, 0.8227], ["O", 0.1685, 0.8367, 0.6476], ["O", 0.0916, 0.1451, 0.8773], ["O", 0.8344, 0.6691, 0.6459], ["O", 0.2606, 0.5679, 0.7012], ["O", 0.853, 0.8458, 0.6963], ["Sn", 0.4838, 0.4078, 0.7372], ["O", 0.5071, 0.0062, 0.9641], ["O", 0.5375, 0.7011, 0.7013], ["Sn", 0.8, 0.8634, 0.9343], ["O", 0.801, 0.8553, 0.8629], ["O", 0.5901, 0.2195, 0.8215], ["Sn", 0.0, 0.7006, 0.9385], ["O", 0.8055, 0.7715, 0.8034], ["Sn", 0.7773, 0.214, 0.8186], ["Sn", 0.6424, 0.1708, 0.6739], ["Sn", 0.8049, 0.1213, 0.7368], ["La", 0.6156, 0.9595, 0.875], ["Sn", 0.8139, 0.4913, 0.7248], ["O", 0.5918, 0.1321, 0.8991], ["O", 0.1425, 0.9536, 0.7018], ["Sn", 0.8239, 0.9938, 0.6732], ["O", 0.3329, 0.9958, 0.7919], ["O", 0.8607, 0.4249, 0.8039], ["La", 0.8182, 0.2664, 0.923], ["O", 0.6572, 0.8302, 0.9651], ["O", 0.6727, 0.8485, 0.6467], ["O", 0.064, 0.641, 0.9037], ["O", 0.084, 0.7194, 0.7846], ["O", 0.9907, 0.9901, 0.6478], ["O", 0.6916, 0.1491, 0.7708], ["O", 0.4956, 0.8301, 0.7717], ["Sn", 0.0164, 0.9359, 0.8684], ["O", 0.5073, 0.0004, 0.6475], ["O", 0.4238, 0.3097, 0.7957], ["Sn", 0.6606, 0.8413, 0.7934], ["Sn", 0.0271, 0.4408, 0.7808], ["O", 0.8478, 0.1762, 0.9646], ["Sn", 0.0592, 0.3118, 0.8608], ["Sn", 0.0769, 0.8043, 0.7381], ["O", 0.5454, 0.667, 0.8217], ["Sn", 0.3071, 0.798, 0.7843], ["O", 0.2641, 0.3763, 0.8411], ["O", 0.9463, 0.1466, 0.7033], ["O", 0.667, 0.3281, 0.6475], ["O", 0.99, 0.6655, 0.7009], ["O", 0.1892, 0.3622, 0.6493], ["O", 0.3466, 0.1949, 0.7428], ["La", 0.2769, 0.5867, 0.9198], ["O", 0.3366, 0.7911, 0.8316], ["O", 0.0119, 0.7585, 0.8454], ["O", 0.6525, 0.5176, 0.7079], ["O", 0.2248, 0.9716, 0.8759], ["La", 0.1483, 0.189, 0.9303], ["O", 0.8334, 0.6827, 0.963], ["O", 0.3476, 0.354, 0.7009], ["Sn", 0.9951, 0.8098, 0.6704], ["O", 0.7647, 0.9169, 0.7524], ["O", 0.978, 0.9933, 0.9636], ["O", 0.3171, 0.1594, 0.9633]]}, "structure_after_r2scan": {"lattice_angstrom": [[9.228, 5.328, 0.0], [-9.228, 5.328, 0.0], [0.0, 0.0, 44.872]], "sites_fractional": [["Si", 0.9998, 0.4993, 0.6115], ["Si", 0.1691, 0.8312, 0.6107], ["Si", 0.0007, 0.997, 0.6102], ["Si", 0.1717, 0.3357, 0.6119], ["Si", 0.3373, 0.6654, 0.6108], ["Si", 0.3332, 0.1644, 0.6112], ["Si", 0.503, 0.498, 0.6099], ["Si", 0.6669, 0.8317, 0.6103], ["Si", 0.5005, 0.9965, 0.6107], ["Si", 0.667, 0.3309, 0.6111], ["Si", 0.8322, 0.6627, 0.6097], ["Si", 0.8335, 0.1657, 0.6104], ["C", 0.1691, 0.6652, 0.5973], ["C", 0.3348, 0.9988, 0.5972], ["C", 0.167, 0.166, 0.5978], ["C", 0.3358, 0.4991, 0.5966], ["C", 0.5011, 0.8322, 0.5965], ["C", 0.5004, 0.3301, 0.5969], ["C", 0.6676, 0.6661, 0.5963], ["C", 0.8352, 0.9998, 0.597], ["C", 0.6673, 0.1644, 0.5969], ["C", 0.8328, 0.497, 0.5966], ["C", 0.0019, 0.8318, 0.5967], ["C", 0.0018, 0.3319, 0.5979], ["Si", 0.1671, 0.6663, 0.555], ["Si", 0.3336, 0.9997, 0.5549], ["Si", 0.1666, 0.1667, 0.555], ["Si", 0.3334, 0.4997, 0.5547], ["Si", 0.4998, 0.8329, 0.5546], ["Si", 0.5, 0.3325, 0.5548], ["Si", 0.6665, 0.6664, 0.5545], ["Si", 0.8337, 0.0001, 0.5546], ["Si", 0.6667, 0.1662, 0.5547], ["Si", 0.8329, 0.4991, 0.5547], ["Si", 0.0005, 0.833, 0.5546], ["Si", 0.0003, 0.3329, 0.5551], ["C", 0.1667, 0.5, 0.5407], ["C", 0.3333, 0.8333, 0.5407], ["C", 0.1667, 1.0, 0.5407], ["C", 0.3333, 0.3333, 0.5407], ["C", 0.5, 0.6667, 0.5407], ["C", 0.5, 0.1667, 0.5407], ["C", 0.6667, 0.5, 0.5407], ["C", 0.8333, 0.8333, 0.5407], ["C", 0.6667, 1.0, 0.5407], ["C", 0.8333, 0.3333, 0.5407], ["C", 0.0, 0.6667, 0.5407], ["C", 0.0, 0.1667, 0.5407], ["Si", 0.1667, 0.5, 0.4985], ["Si", 0.3333, 0.8333, 0.4985], ["Si", 0.1667, 1.0, 0.4985], ["Si", 0.3333, 0.3333, 0.4985], ["Si", 0.5, 0.6667, 0.4985], ["Si", 0.5, 0.1667, 0.4985], ["Si", 0.6667, 0.5, 0.4985], ["Si", 0.8333, 0.8333, 0.4985], ["Si", 0.6667, 1.0, 0.4985], ["Si", 0.8333, 0.3333, 0.4985], ["Si", 0.0, 0.6667, 0.4985], ["Si", 0.0, 0.1667, 0.4985], ["C", 0.1667, 0.6667, 0.4844], ["C", 0.3333, 0.0, 0.4844], ["C", 0.1667, 0.1667, 0.4844], ["C", 0.3333, 0.5, 0.4844], ["C", 0.5, 0.8333, 0.4844], ["C", 0.5, 0.3333, 0.4844], ["C", 0.6667, 0.6667, 0.4844], ["C", 0.8333, 0.0, 0.4844], ["C", 0.6667, 0.1667, 0.4844], ["C", 0.8333, 0.5, 0.4844], ["C", 0.0, 0.8333, 0.4844], ["C", 0.0, 0.3333, 0.4844], ["Si", 0.1667, 0.6667, 0.4424], ["Si", 0.3333, 0.0, 0.4424], ["Si", 0.1667, 0.1667, 0.4424], ["Si", 0.3333, 0.5, 0.4424], ["Si", 0.5, 0.8333, 0.4424], ["Si", 0.5, 0.3333, 0.4424], ["Si", 0.6667, 0.6667, 0.4424], ["Si", 0.8333, 0.0, 0.4424], ["Si", 0.6667, 0.1667, 0.4424], ["Si", 0.8333, 0.5, 0.4424], ["Si", 0.0, 0.8333, 0.4424], ["Si", 0.0, 0.3333, 0.4424], ["C", 1.0, 0.5, 0.4285], ["C", 0.1667, 0.8333, 0.4285], ["C", 0.0, 0.0, 0.4285], ["C", 0.1667, 0.3333, 0.4285], ["C", 0.3333, 0.6667, 0.4285], ["C", 0.3333, 0.1667, 0.4285], ["C", 0.5, 0.5, 0.4285], ["C", 0.6667, 0.8333, 0.4285], ["C", 0.5, 1.0, 0.4285], ["C", 0.6667, 0.3333, 0.4285], ["C", 0.8333, 0.6667, 0.4285], ["C", 0.8333, 0.1667, 0.4285], ["Si", 1.0, 0.5, 0.3863], ["Si", 0.1667, 0.8333, 0.3863], ["Si", 0.0, 0.0, 0.3863], ["Si", 0.1667, 0.3333, 0.3863], ["Si", 0.3333, 0.6667, 0.3863], ["Si", 0.3333, 0.1667, 0.3863], ["Si", 0.5, 0.5, 0.3863], ["Si", 0.6667, 0.8333, 0.3863], ["Si", 0.5, 1.0, 0.3863], ["Si", 0.6667, 0.3333, 0.3863], ["Si", 0.8333, 0.6667, 0.3863], ["Si", 0.8333, 0.1667, 0.3863], ["C", 0.1667, 0.6667, 0.3722], ["C", 0.3333, 0.0, 0.3722], ["C", 0.1667, 0.1667, 0.3722], ["C", 0.3333, 0.5, 0.3722], ["C", 0.5, 0.8333, 0.3722], ["C", 0.5, 0.3333, 0.3722], ["C", 0.6667, 0.6667, 0.3722], ["C", 0.8333, 0.0, 0.3722], ["C", 0.6667, 0.1667, 0.3722], ["C", 0.8333, 0.5, 0.3722], ["C", 0.0, 0.8333, 0.3722], ["C", 0.0, 0.3333, 0.3722], ["H", 0.1667, 0.6667, 0.3484], ["H", 0.3333, 0.0, 0.3484], ["H", 0.1667, 0.1667, 0.3484], ["H", 0.3333, 0.5, 0.3484], ["H", 0.5, 0.8333, 0.3484], ["H", 0.5, 0.3333, 0.3484], ["H", 0.6667, 0.6667, 0.3484], ["H", 0.8333, 0.0, 0.3484], ["H", 0.6667, 0.1667, 0.3484], ["H", 0.8333, 0.5, 0.3484], ["H", 0.0, 0.8333, 0.3484], ["H", 0.0, 0.3333, 0.3484], ["Si", 0.9997, 0.5046, 0.9993], ["Si", 0.1659, 0.8365, 0.0006], ["Si", 0.9912, 0.9978, 0.0003], ["Si", 0.1677, 0.3412, 0.9991], ["Si", 0.3322, 0.6736, 0.9997], ["Si", 0.3331, 0.1697, 0.9987], ["Si", 0.4954, 0.5041, 0.0014], ["Si", 0.662, 0.8332, 0.0014], ["Si", 0.5054, 0.0049, 0.9989], ["Si", 0.6656, 0.3369, 0.9986], ["Si", 0.8299, 0.6689, 0.0019], ["Si", 0.8362, 0.1695, 0.9997], ["C", 0.1644, 0.6699, 0.014], ["C", 0.3345, 0.0035, 0.0126], ["C", 0.1639, 0.1682, 0.012], ["C", 0.3315, 0.5055, 0.0143], ["C", 0.4988, 0.8373, 0.0143], ["C", 0.499, 0.336, 0.0133], ["C", 0.6644, 0.6674, 0.0149], ["C", 0.8297, 0.0008, 0.0146], ["C", 0.6692, 0.1727, 0.013], ["C", 0.8316, 0.5018, 0.0132], ["C", 0.9984, 0.8352, 0.0143], ["C", 0.0009, 0.3386, 0.0133], ["Si", 0.1662, 0.6669, 0.056], ["Si", 0.3337, 0.0004, 0.0556], ["Si", 0.166, 0.1668, 0.0554], ["Si", 0.3326, 0.5011, 0.0562], ["Si", 0.4996, 0.8341, 0.0561], ["Si", 0.5001, 0.3335, 0.0558], ["Si", 0.6662, 0.6665, 0.0567], ["Si", 0.8326, 0.0002, 0.0563], ["Si", 0.6672, 0.1679, 0.0556], ["Si", 0.8329, 0.4996, 0.0559], ["Si", 0.9999, 0.8336, 0.0564], ["Si", 0.0005, 0.3347, 0.0557], ["C", 0.1667, 0.5, 0.07], ["C", 0.3333, 0.8333, 0.07], ["C", 0.1667, 1.0, 0.07], ["C", 0.3333, 0.3333, 0.07], ["C", 0.5, 0.6667, 0.07], ["C", 0.5, 0.1667, 0.07], ["C", 0.6667, 0.5, 0.07], ["C", 0.8333, 0.8333, 0.07], ["C", 0.6667, 1.0, 0.07], ["C", 0.8333, 0.3333, 0.07], ["C", 0.0, 0.6667, 0.07], ["C", 0.0, 0.1667, 0.07], ["Si", 0.1667, 0.5, 0.1122], ["Si", 0.3333, 0.8333, 0.1122], ["Si", 0.1667, 1.0, 0.1122], ["Si", 0.3333, 0.3333, 0.1122], ["Si", 0.5, 0.6667, 0.1122], ["Si", 0.5, 0.1667, 0.1122], ["Si", 0.6667, 0.5, 0.1122], ["Si", 0.8333, 0.8333, 0.1122], ["Si", 0.6667, 1.0, 0.1122], ["Si", 0.8333, 0.3333, 0.1122], ["Si", 0.0, 0.6667, 0.1122], ["Si", 0.0, 0.1667, 0.1122], ["C", 0.1667, 0.6667, 0.1263], ["C", 0.3333, 0.0, 0.1263], ["C", 0.1667, 0.1667, 0.1263], ["C", 0.3333, 0.5, 0.1263], ["C", 0.5, 0.8333, 0.1263], ["C", 0.5, 0.3333, 0.1263], ["C", 0.6667, 0.6667, 0.1263], ["C", 0.8333, 0.0, 0.1263], ["C", 0.6667, 0.1667, 0.1263], ["C", 0.8333, 0.5, 0.1263], ["C", 0.0, 0.8333, 0.1263], ["C", 0.0, 0.3333, 0.1263], ["Si", 0.1667, 0.6667, 0.1683], ["Si", 0.3333, 0.0, 0.1683], ["Si", 0.1667, 0.1667, 0.1683], ["Si", 0.3333, 0.5, 0.1683], ["Si", 0.5, 0.8333, 0.1683], ["Si", 0.5, 0.3333, 0.1683], ["Si", 0.6667, 0.6667, 0.1683], ["Si", 0.8333, 0.0, 0.1683], ["Si", 0.6667, 0.1667, 0.1683], ["Si", 0.8333, 0.5, 0.1683], ["Si", 0.0, 0.8333, 0.1683], ["Si", 0.0, 0.3333, 0.1683], ["C", 1.0, 0.5, 0.1822], ["C", 0.1667, 0.8333, 0.1822], ["C", 0.0, 0.0, 0.1822], ["C", 0.1667, 0.3333, 0.1822], ["C", 0.3333, 0.6667, 0.1822], ["C", 0.3333, 0.1667, 0.1822], ["C", 0.5, 0.5, 0.1822], ["C", 0.6667, 0.8333, 0.1822], ["C", 0.5, 1.0, 0.1822], ["C", 0.6667, 0.3333, 0.1822], ["C", 0.8333, 0.6667, 0.1822], ["C", 0.8333, 0.1667, 0.1822], ["Si", 1.0, 0.5, 0.2244], ["Si", 0.1667, 0.8333, 0.2244], ["Si", 0.0, 0.0, 0.2244], ["Si", 0.1667, 0.3333, 0.2244], ["Si", 0.3333, 0.6667, 0.2244], ["Si", 0.3333, 0.1667, 0.2244], ["Si", 0.5, 0.5, 0.2244], ["Si", 0.6667, 0.8333, 0.2244], ["Si", 0.5, 1.0, 0.2244], ["Si", 0.6667, 0.3333, 0.2244], ["Si", 0.8333, 0.6667, 0.2244], ["Si", 0.8333, 0.1667, 0.2244], ["C", 0.1667, 0.6667, 0.2385], ["C", 0.3333, 0.0, 0.2385], ["C", 0.1667, 0.1667, 0.2385], ["C", 0.3333, 0.5, 0.2385], ["C", 0.5, 0.8333, 0.2385], ["C", 0.5, 0.3333, 0.2385], ["C", 0.6667, 0.6667, 0.2385], ["C", 0.8333, 0.0, 0.2385], ["C", 0.6667, 0.1667, 0.2385], ["C", 0.8333, 0.5, 0.2385], ["C", 0.0, 0.8333, 0.2385], ["C", 0.0, 0.3333, 0.2385], ["H", 0.1667, 0.6667, 0.2623], ["H", 0.3333, 0.0, 0.2623], ["H", 0.1667, 0.1667, 0.2623], ["H", 0.3333, 0.5, 0.2623], ["H", 0.5, 0.8333, 0.2623], ["H", 0.5, 0.3333, 0.2623], ["H", 0.6667, 0.6667, 0.2623], ["H", 0.8333, 0.0, 0.2623], ["H", 0.6667, 0.1667, 0.2623], ["H", 0.8333, 0.5, 0.2623], ["H", 0.0, 0.8333, 0.2623], ["H", 0.0, 0.3333, 0.2623], ["O", 0.5653, 0.5686, 0.7604], ["Sn", 0.3229, 0.553, 0.8365], ["Sn", 0.5367, 0.4004, 0.9379], ["Sn", 0.6201, 0.607, 0.8709], ["La", 0.3956, 0.8072, 0.6933], ["La", 0.1696, 0.1779, 0.7883], ["O", 0.9604, 0.8329, 0.9148], ["La", 0.4148, 0.1948, 0.8561], ["O", 0.1588, 0.8396, 0.963], ["O", 0.4715, 0.1089, 0.7008], ["O", 0.1411, 0.5118, 0.8602], ["Sn", 0.7003, 0.7055, 0.7256], ["O", 0.9953, 0.2463, 0.8163], ["O", 0.0492, 0.3141, 0.9069], ["O", 0.9925, 0.4789, 0.7423], ["O", 0.824, 0.1574, 0.6488], ["O", 0.0689, 0.9386, 0.7662], ["O", 0.4027, 0.2871, 0.9062], ["O", 0.7824, 0.2888, 0.7062], ["O", 0.1772, 0.3538, 0.9626], ["Sn", 0.3797, 0.5127, 0.6728], ["O", 0.4831, 0.5059, 0.9647], ["O", 0.9923, 0.2268, 0.7601], ["O", 0.6398, 0.3462, 0.7574], ["O", 0.6608, 0.9988, 0.6999], ["O", 0.2676, 0.802, 0.7398], ["O", 0.3528, 0.6655, 0.6474], ["O", 0.7426, 0.9594, 0.9123], ["O", 0.2268, 0.5348, 0.7931], ["O", 0.3251, 0.1597, 0.6475], ["La", 0.0323, 0.3866, 0.6852], ["O", 0.4396, 0.6119, 0.8785], ["O", 0.8564, 0.663, 0.7485], ["La", 0.364, 0.9795, 0.9273], ["O", 0.6656, 0.3454, 0.9601], ["O", 0.9979, 0.4974, 0.6472], ["La", 0.6826, 0.4801, 0.8044], ["O", 0.6625, 0.5979, 0.9152], ["O", 0.5097, 0.494, 0.646], ["O", 0.3266, 0.6847, 0.9638], ["O", 0.0773, 0.9991, 0.8271], ["O", 0.8224, 0.1849, 0.8629], ["O", 0.6183, 0.4357, 0.8557], ["Sn", 0.3068, 0.1318, 0.6897], ["Sn", 0.1762, 0.7264, 0.8669], ["Sn", 0.4952, 0.1473, 0.7793], ["O", 0.9982, 0.5181, 0.9621], ["O", 0.3441, 0.7877, 0.8964], ["Sn", 0.0106, 0.8181, 0.8036], ["O", 0.6972, 0.9564, 0.8211], ["O", 0.169, 0.8331, 0.6477], ["O", 0.0584, 0.1027, 0.8811], ["O", 0.8308, 0.6612, 0.6458], ["O", 0.2557, 0.5503, 0.7006], ["O", 0.8506, 0.8315, 0.6961], ["Sn", 0.4867, 0.3846, 0.7363], ["O", 0.5211, 0.0188, 0.9629], ["O", 0.5321, 0.6773, 0.7012], ["Sn", 0.7866, 0.8271, 0.9363], ["O", 0.7806, 0.8076, 0.8666], ["O", 0.5872, 0.1747, 0.8224], ["Sn", 0.9919, 0.6825, 0.9401], ["O", 0.7975, 0.7368, 0.8043], ["Sn", 0.7724, 0.1719, 0.8175], ["Sn", 0.6423, 0.1626, 0.6733], ["Sn", 0.8014, 0.0933, 0.7372], ["La", 0.5903, 0.9128, 0.871], ["Sn", 0.818, 0.4759, 0.7256], ["O", 0.5522, 0.0975, 0.8931], ["O", 0.1411, 0.9431, 0.7019], ["Sn", 0.8224, 0.9817, 0.6724], ["O", 0.3308, 0.9663, 0.7942], ["O", 0.854, 0.388, 0.8046], ["La", 0.785, 0.2059, 0.9207], ["O", 0.6485, 0.8154, 0.9655], ["O", 0.6685, 0.8398, 0.6467], ["O", 0.0528, 0.6209, 0.9048], ["O", 0.079, 0.6927, 0.7855], ["O", 0.9904, 0.9826, 0.648], ["O", 0.6852, 0.1193, 0.7706], ["O", 0.4824, 0.7893, 0.7723], ["Sn", 0.0022, 0.9022, 0.8691], ["O", 0.5032, 0.9928, 0.6478], ["O", 0.4277, 0.2763, 0.8036], ["Sn", 0.6457, 0.7927, 0.7926], ["Sn", 0.02, 0.4101, 0.781], ["O", 0.8532, 0.1723, 0.9639], ["Sn", 0.045, 0.274, 0.8621], ["Sn", 0.0783, 0.7942, 0.7379], ["O", 0.533, 0.6274, 0.8238], ["Sn", 0.2992, 0.7678, 0.7849], ["O", 0.2502, 0.338, 0.8431], ["O", 0.9432, 0.1296, 0.7035], ["O", 0.6639, 0.3202, 0.6475], ["O", 0.9913, 0.6536, 0.7013], ["O", 0.1872, 0.3515, 0.6489], ["O", 0.3487, 0.1819, 0.7489], ["La", 0.2413, 0.5529, 0.9232], ["O", 0.3304, 0.7567, 0.8332], ["O", 0.001, 0.7253, 0.8457], ["O", 0.6552, 0.498, 0.7081], ["O", 0.2104, 0.9369, 0.8775], ["La", 0.133, 0.1656, 0.9319], ["O", 0.8272, 0.6735, 0.9642], ["O", 0.3458, 0.3324, 0.7014], ["Sn", 0.9924, 0.7958, 0.6699], ["O", 0.7548, 0.8865, 0.7526], ["O", 0.9697, 0.9806, 0.9635], ["O", 0.3431, 0.18, 0.9616]]}, "definitions": "The barrier for holes is the channel's valence edge less the insulator's, and that for electrons is the insulator's conduction edge less the channel's. By our own rule, the glass's valence edge passes over one filled level for every 20 anions, which in oxides usually puts it 0.2 to 0.7 eV under the highest, and with nitrogen can put it further. Its conduction edge passes over up to as many empty levels that are spread over fewer than ten atoms.", "run_times": ["r²SCAN and HSE06 on the channel's crystal (8 atoms): 8 s on 16 vCPUs (Intel Xeon).", "melt, quench and vibrations of the glass with PET-MAD, 6 runs (114 atoms): 973 to 2,774 s each on 4 vCPUs (AMD EPYC, Intel Xeon).", "r²SCAN relaxation of the glass in the DFT code, 6 runs (114 atoms): 178 to 932 s each on 16 vCPUs (AMD EPYC, Intel Xeon).", "levels of the glass in the DFT code, once with HSE06 and twice with dielectric-dependent PBE0, 6 runs (114 atoms): 423 to 770 s each on 16 vCPUs (AMD EPYC, Intel Xeon).", "melt and quench of the insulator on the channel with PET-MAD, 10 runs (277 atoms): 722 to 1,480 s each on 16 vCPUs (AMD EPYC, Intel Xeon).", "r²SCAN relaxation of the stack in the DFT code, 10 runs (373 atoms): 192 to 1,223 s each on 16 vCPUs (AMD EPYC, Intel Xeon)."]}